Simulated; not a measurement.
{"formula": "RbTi2Cl6", "space_group": "C2/m", "property": "magnetic ground state among collinear orders", "method": {"name": "r²SCAN+U+rVV10 (U = 1.4 eV on Ti)", "program": "dft", "known_error": "On oxides and halides with a U in our tests, it told rightly whether a magnet has a net moment or is an antiferromagnet in 158 of 184, missed measured ordered moments by 0.3 μB on average, and gave an order to 10 of 11 that really have none. Its competing phases and elements may have used any of our builds. Put on one zero, their energies agreed within 0.13 meV per atom in nine of ten, but about one magnetic run in fifty ended in another state."}, "notes": ["The moments are spins alone, and a site's is that within a sphere whose radius is about 0.4 of its atom's shortest bond.", "In our tests on five chlorides and bromides, the gap in r²SCAN with a U was up to 1.5 eV too narrow.", "A U can give moments to a compound with one d electron that really has none, as it does the metal SrVO₃, and VO₂, whose ions really pair.", "With a U, an order of the d orbitals can distort a crystal far more than it really does."], "caution": "Some of these results are doubtful; see the notes after them.", "structure": {"cell": {"a": 6.388, "b": 10.772, "c": 7.497, "beta": 90.92}, "sites": [["Rb", "2a", 0, 0, 0], ["Ti", "4h", 0, 0.3411, 0.5], ["Cl", "4i", 0.3693, 0, 0.7056], ["Cl", "8j", 0.1705, 0.1756, 0.3173]], "relaxed_in": "r²SCAN+U+rVV10 (U = 1.4 eV on Ti)", "starting_structure": "a calculated one from the Alexandria database"}, "values": {"magnetic_order": "ferromagnetic", "kind_of_order_is_decided_in_this_method": false, "net_moment_μB_per_formula_unit": 3.0, "magnetisation_T": 0.14, "site_moments_μB": {"Ti": 1.2}, "list_of_orders": [{"order": "spins opposed in none of the Ti–Ti pairs at 3.42 Å, none at 3.75 Å, none at 7.35 Å and all at 7.50 Å", "energy_meV_per_magnetic_atom": 0.0}, {"order": "parallel spins", "energy_meV_per_magnetic_atom": 0}, {"order": "spins opposed in none of the Ti–Ti pairs at 3.42 Å, half at 3.75 Å, none at 7.35 Å and none at 7.50 Å", "energy_meV_per_magnetic_atom": 1.2}, {"order": "spins opposed in none of the Ti–Ti pairs at 3.42 Å, half at 3.75 Å, none at 7.35 Å and all at 7.50 Å", "energy_meV_per_magnetic_atom": 1.2}, {"order": "spins opposed in all of the Ti–Ti pairs at 3.42 Å, half at 3.75 Å, none at 7.35 Å and all at 7.50 Å", "energy_meV_per_magnetic_atom": 114}]}, "ground_state": {"method": "r²SCAN+U+rVV10", "program": "dft", "energy_above_hull_meV_per_atom": 20}, "notes_on_the_results": {"notes": ["By their coarse meshes of k-points, the list's energies can be several meV off.", "The crystal's relaxation began in space group P-31m with 9 atoms in the primitive cell, and didn't keep that symmetry.", "The magnetic order is undecided, since the lowest states are too close to rank with confidence. One of them has opposed spins and no net moment, and the values are for another.", "This is the lowest state found from 16 collinear starts. The list's distances and energies, per Ti, are from rougher runs with fewer k-points, on the structure relaxed from parallel spins. With the full k-points, and relaxed only where that promised a gain, the best other state lies within 0.1 meV per Ti of it. In the rougher runs, an opposed order at +2.9 meV per Ti has a gap in r²SCAN+U+rVV10 that is 0.15 eV wider than parallel spins'. The list leaves out further states, from +1.2 up.", "The electrons with a U may settle in several states, and this is the lowest that a search found in this cell. The orbitals with a U have less symmetry than the starting structure, and the atoms were free to follow. A run that starts from free atoms' orbitals, with high parallel spins, ends instead in a metal. That lies 25 meV per atom above the lowest state that a search of the orbitals finds, with both on a starting guess that a learned potential had relaxed and DFT hadn't."]}}